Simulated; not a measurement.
{"formula": "SrAg2Au", "space_group": "Cmcm", "property": "Mössbauer parameters", "of": {"nucleus": "197Au"}, "method": {"name": "r²SCAN", "program": "dft", "known_error": "Those of linear gold(I) were 11 to 38% too small, and those of square-planar gold(III) up to 1.9 mm/s off, most of all where the measured one is near zero."}, "notes": ["Spin–orbit coupling is left out, which can move the gradients at and beside Au. In our tests it moved some heavy elements' by next to nothing, and Bi's in Bi₂Se₃ by over half.", "The line was fitted to shifts from −1.47 to +2.45 mm/s, so one outside that range may be further off."], "structure": {"cell": {"a": 4.655, "b": 10.626, "c": 7.451}, "sites": [["Sr", "4c", 0, 0.0815, 0.25], ["Ag", "8f", 0, 0.3731, 0.0599], ["Au", "4c", 0, 0.7885, 0.25]], "relaxed_in": "r²SCAN", "starting_structure": "a calculated one from the Alexandria database"}, "values": {"sites": {"Au": {"isomer_shift_mm_per_s": null, "quadrupole_splitting_mm_per_s": 1.95, "Vzz_1e21_V_per_m2": 18.3, "asymmetry": 0.15, "Vzz_axis": "along b (towards a neighbouring Sr)"}}}, "ground_state": {"method": "r²SCAN", "program": "dft", "energy_above_hull_meV_per_atom": 35, "magnetic_order": "none"}, "notes_on_the_results": {"notes": ["The parameters are for atoms at rest. Velocities are for the γ ray of 77.3 keV. The splitting has the sign of eQVzz, for the ground level's tabulated quadrupole moment Q of +547 mb (Stone, IAEA, INDC(NDS)-0833, 2021).", "At Au the isomer shift comes out as +4.94 mm/s.", "By Löwdin's projections in the DFT code, Au's d orbitals hold 9.76 electrons, and dxy + dx²−y² − (dxz + dyz)/2 − dz² is +0.02, with z along the axis of Vzz. These counts move charge from anions to cations, so they compare only between sites with like neighbours, and to about 0.03 electron. A positive imbalance makes Vzz more positive, but uneven p orbitals, which aren't counted, often outweigh it.", "The isomer shift is against a source in Pt, from the density at the nucleus by a straight line that is fitted to the measured shifts of 12 sites. It misses those by nearly a fifth of their range, so the shift isn't given as a value."]}, "run_times": {"this_property": ["r²SCAN single point with electric field gradients (8 atoms, 2,240 k-points): 3.6 min on 4 vCPUs (Intel Xeon).", "r²SCAN single point with electric field gradients on a coarser k-mesh as a check (8 atoms, 1,120 k-points): 2.1 min on 4 vCPUs (Intel Xeon).", "r²SCAN single point (8 atoms, 540 k-points): 68 s on 4 vCPUs (Intel Xeon).", "Together these used 27 vCPU-minutes."]}}